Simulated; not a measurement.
{"formula": "Y6InAl2", "space_group": "Immm", "property": "Bader charges", "method": {"name": "r²SCAN, with Bader's analysis of the density", "program": "our DFT code", "known_error": "In our tests on over 100 crystals, our DFT code's and VASP's mean charges of an element differed by 0.01 e in the median, and by about 0.3 e at most, in perchlorates, where our DFT code's match a calculation with all the electrons."}, "notes": ["Sites are numbered by element in the order of the structure's list, and are given only where an element's atoms differ by 0.05 e or more.", "A Bader charge is not an oxidation state: in a salt it's usually smaller, and in an alloy it also counts how the atoms share the space.", "Our own script averages the atoms' charges, and gives any maximum of the density on a bond between two like atoms of a non-metal or metalloid to those atoms.", "Electrons between the atoms, as in an electride, count as an atom's unless the density has a maximum there."], "values": {"mean_charges_e": {"Y": 1.11, "In": -2.45, "Al": -2.09}, "charges_of_unlike_sites_e": {"Y1": 1.16, "Y2": 0.88, "Y3": 1.29, "In1": -2.27, "In2": -2.63, "Al1": -2.04, "Al2": -2.15}, "mean_basin_volumes_Å3": {"Y": 23.1, "In": 48.1, "Al": 34.9}}, "structure": {"cell": {"a": 9.725, "b": 9.85, "c": 10.724}, "sites": [["Y", "8l", 0, 0.295, 0.3205], ["Y", "8m", 0.2003, 0, 0.2422], ["Y", "8n", 0.1825, 0.2747, 0], ["In", "2a", 0, 0, 0], ["In", "2c", 0.5, 0.5, 0], ["Al", "4e", 0.3567, 0, 0], ["Al", "4j", 0.5, 0, 0.3796]], "relaxed_in": "r²SCAN", "starting_structure": "a calculated one from the Alexandria database"}, "ground_state": {"method": "r²SCAN", "program": "our DFT code", "energy_above_hull_meV_per_atom": 11, "magnetic_order": "none"}, "run_times": {"this_property": ["Our DFT code, r²SCAN single point with Bader charges (18 atoms, 192 k-points): 19 s on 16 vCPUs (AMD EPYC)."]}}